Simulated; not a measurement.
{"formula": "Ba5IrAg2", "space_group": "C2/c", "property": "Bader charges", "method": {"name": "r²SCAN, with Bader's analysis of the density", "program": "our DFT code", "known_error": "In our tests on over 100 crystals, our DFT code's and VASP's mean charges of an element differed by 0.01 e in the median, and by about 0.3 e at most, in perchlorates, where our DFT code's match a calculation with all the electrons."}, "notes": ["Sites are numbered by element in the order of the structure's list, and are given only where an element's atoms differ by 0.05 e or more.", "A Bader charge is not an oxidation state: in a salt it's usually smaller, and in an alloy it also counts how the atoms share the space.", "Our own script averages the atoms' charges, and gives any maximum of the density on a bond between two like atoms of a non-metal or metalloid to those atoms.", "Electrons between the atoms, as in an electride, count as an atom's unless the density has a maximum there.", "The values leave out spin–orbit coupling."], "structure": {"cell": {"a": 19.59, "b": 7.795, "c": 8.746, "beta": 97.56}, "sites": [["Ba", "4e", 0, 0.0797, 0.25], ["Ba", "8f", 0.1043, 0.3774, 0.9261], ["Ba", "8f", 0.2168, 0.0705, 0.3018], ["Ir", "4c", 0.25, 0.25, 0], ["Ag", "8f", 0.1004, 0.2027, 0.5685]], "relaxed_in": "r²SCAN", "starting_structure": "a calculated one from the Alexandria database"}, "values": {"mean_charges_e": {"Ba": 0.97, "Ir": -1.92, "Ag": -1.46}, "charges_of_unlike_sites_e": {"Ba1": 0.88, "Ba2": 0.94, "Ba3": 1.04}, "mean_basin_volumes_Å3": {"Ba": 37.5, "Ir": 41.7, "Ag": 50.8}}, "ground_state": {"method": "r²SCAN", "program": "our DFT code", "energy_above_hull_meV_per_atom": 47, "magnetic_order": "none"}, "run_times": {"this_property": ["Our DFT code, r²SCAN single point with Bader charges (16 atoms, 162 k-points): 61 s on 16 vCPUs (Intel Xeon)."]}}